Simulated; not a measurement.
{"material": "amorphous C₅₃H₁₉Si₁₉O₉ at 2.348 g/cm³", "family": "covalent amorphous films", "design": {"base": "C", "second": "Si", "second_percent": 19, "third": "O", "third_percent": 9, "fourth": "H", "fourth_percent": 19, "packing": 89}, "nominal_atomic_percent": {"C": 53.0, "H": 19.0, "O": 9.0, "Si": 19.0}, "method": "One cell of this glass, which learned potentials quenched from the melt and DFT then relaxed. One cell's values scatter about the glass's. Springs hindered gas molecules from forming while it was hot, and where there is Si they also hinder any O from bonding to C or H. The density is an input. So fast a quench leaves far more dangling bonds than a real film has, and the composition may really crystallise or unmix. VASP then calculated the cells in r²SCAN+rVV10 at one k-point, without spin. A learned potential proposes how the ions follow a strain or a field, and directions in which it slides are pinned. That can leave one cell's modulus a fifth too high. The moduli are Voigt's averages, an upper bound. Neighbours are counted within 0.4 Å of the sum of their covalent radii but not across four-membered rings, and their means are over the atoms other than hydrogen. The mean bond length averages each kind of bond's median, and leaves out bonds to hydrogen. The formation energy is from the elements' crystals and molecules, with no correction. The electrons' responses are plain r²SCAN's. The spectrum is of independent electrons on a finer mesh, with the empty bands raised by HSE06's shift. The index is at 633 nm, from ε∞ in a finite field, with that spectrum's dispersion.", "check_against_measurements": {"summary": "Against measurements on deposited films, at their measured densities, this method's mean error, and its root-mean-square error in a change, were: Young's modulus 15% high and 31% (9 cases, and 4 with no value); index 31% high and 76% (10 cases, and 7 with no value); dielectric constant κ 4% low and 23% (13 cases, and 1 with no value). Over amorphous materials of all sorts, they were 1% high and 2% for 50 bond lengths, and 1% high and 13% for 53 coordination numbers. The index did no better than predicting no change. No formation energy or thermal conductivity was compared.", "properties": {"Young's modulus": {"bar": "missed, with an error in a change of 31%, against a bar of 22% and 143% for predicting no change", "least_change_taken_as_resolved": "37%"}, "dielectric constant κ": {"bar": "missed, with an error in a change of 23%, against a bar of 15% and 40% for predicting no change", "least_change_taken_as_resolved": "27%"}, "mean bond length": {"bar": "missed, with an error in a change of 2.7% among films, against a bar of 2% and 22% for predicting no change", "least_change_taken_as_resolved": "4%"}, "mean coordination number": {"bar": "missed, with an error in a change of 13% (15% among films), against a bar of 10% and 69% for predicting no change", "least_change_taken_as_resolved": "17%"}}, "failed": {"refractive index": "an error in a change of 76%, against a bar of 3.5% and 18% for predicting no change"}}, "atoms_in_the_cell": {"C": 61, "H": 22, "O": 10, "Si": 22}, "density_g_per_cm3": 2.348, "youngs_modulus_gpa": 166.71, "mean_coordination": 3.441, "mean_bond_length_angstrom": 1.678, "formation_energy_ev_per_atom": -0.048, "pressure_gpa": 2.879, "bulk_modulus_gpa": 110.323, "shear_modulus_gpa": 66.783, "failures": [], "structure_from_the_learned_potential": {"cubic_cell_side_angstrom": 10.272, "positions_angstrom": {"C": [[6.855, 9.467, 6.056], [4.519, 2.843, 1.166], [4.461, 2.56, 2.603], [1.195, 4.797, 8.296], [4.505, 9.87, 0.671], [7.897, 10.119, 2.604], [2.415, 6.642, 10.097], [4.982, 2.013, 0.187], [0.196, 6.942, 0.651], [4.753, 1.019, 2.86], [1.511, 3.05, 1.26], [0.949, 7.074, 9.782], [6.491, 0.529, 5.423], [4.98, 6.489, 7.279], [9.419, 6.239, 5.475], [6.589, 0.326, 9.747], [4.297, 5.32, 3.745], [5.285, 0.613, 0.103], [4.096, 10.118, 2.012], [6.15, 7.202, 6.739], [2.072, 5.453, 0.833], [1.575, 4.054, 0.324], [6.278, 8.157, 9.236], [1.459, 1.614, 0.867], [9.309, 1.429, 4.928], [9.949, 3.851, 6.688], [0.214, 6.322, 6.638], [4.392, 5.444, 6.381], [4.893, 7.982, 9.259], [5.914, 8.623, 6.581], [3.047, 5.099, 6.831], [9.72, 2.712, 7.609], [1.008, 6.203, 1.736], [1.423, 3.346, 2.693], [0.324, 4.962, 7.214], [8.491, 8.997, 9.814], [8.866, 8.31, 8.412], [1.527, 0.799, 3.22], [4.343, 6.91, 8.463], [4.142, 8.581, 0.032], [1.005, 3.782, 9.276], [2.717, 8.044, 1.882], [9.162, 2.814, 4.56], [2.519, 5.388, 8.056], [1.443, 0.567, 1.887], [8.382, 0.627, 1.461], [0.19, 2.69, 8.917], [7.754, 1.022, 0.143], [9.607, 3.859, 5.288], [3.103, 7.788, 0.563], [10.019, 5.112, 4.577], [1.638, 9.926, 4.21], [4.119, 6.089, 4.969], [1.512, 2.167, 3.648], [3.162, 6.282, 8.894], [8.203, 9.065, 5.45], [7.015, 9.194, 9.695], [3.464, 9.046, 2.594], [8.992, 0.142, 0.04], [3.427, 7.313, 5.114], [1.613, 7.386, 2.474]], "H": [[4.974, 9.026, 6.933], [6.233, 7.756, 2.593], [5.247, 2.528, 9.539], [2.955, 5.254, 1.435], [0.84, 5.175, 4.818], [4.37, 3.869, 0.846], [6.603, 0.707, 8.702], [8.858, 3.004, 3.54], [8.515, 5.799, 5.916], [5.815, 0.907, 2.576], [10.033, 1.025, 4.202], [4.026, 5.94, 2.887], [6.627, 1.385, 6.086], [5.421, 4.838, 9.366], [8.971, 1.489, 1.778], [1.268, 0.007, 5.178], [7.873, 2.063, 10.171], [1.346, 9.829, 1.517], [2.45, 4.515, 6.151], [8.636, 2.679, 7.823], [6.535, 6.743, 5.824], [2.339, 1.439, 0.215]], "O": [[3.076, 0.379, 7.308], [7.769, 6.252, 0.64], [1.405, 8.527, 7.217], [6.711, 4.412, 2.304], [6.1, 3.565, 4.877], [9.205, 4.295, 1.801], [1.154, 10.177, 9.096], [4.612, 2.626, 6.993], [6.76, 3.993, 7.379], [7.598, 3.98, 9.976]], "Si": [[8.539, 9.626, 7.142], [0.802, 8.258, 3.907], [7.354, 7.028, 8.259], [8.739, 7.601, 0.833], [7.992, 0.293, 4.332], [3.077, 3.569, 3.602], [6.789, 4.827, 8.804], [1.738, 7.293, 5.856], [0.24, 7.545, 8.131], [7.627, 8.315, 2.629], [3.406, 9.002, 4.379], [7.808, 4.72, 1.142], [0.165, 4.814, 2.75], [1.878, 2.729, 5.345], [4.808, 0.494, 4.671], [1.538, 10.216, 7.532], [8.906, 7.732, 4.47], [3.581, 1.565, 6.239], [9.947, 1.106, 6.662], [0.249, 1.095, 9.843], [5.482, 3.854, 6.378], [5.575, 3.972, 3.372]]}}, "structure_relaxed_by_dft": {"cubic_cell_side_angstrom": 10.272, "positions_angstrom": {"C": [[6.878, 9.468, 6.03], [4.576, 2.896, 1.145], [4.51, 2.604, 2.585], [1.132, 4.844, 8.343], [4.469, 9.907, 0.59], [7.897, 10.099, 2.607], [2.397, 6.598, 10.131], [5.006, 2.055, 0.17], [0.178, 6.92, 0.69], [4.769, 1.061, 2.812], [1.526, 3.037, 1.297], [0.913, 7.022, 9.807], [6.515, 0.537, 5.421], [4.909, 6.519, 7.241], [9.347, 6.201, 5.461], [6.594, 0.347, 9.693], [4.364, 5.353, 3.654], [5.277, 0.637, 0.055], [4.066, 10.181, 1.942], [6.131, 7.195, 6.724], [2.071, 5.44, 0.871], [1.595, 4.042, 0.356], [6.251, 8.154, 9.231], [1.404, 1.602, 0.94], [9.347, 1.379, 4.949], [9.961, 3.796, 6.669], [0.085, 6.281, 6.65], [4.27, 5.52, 6.297], [4.862, 7.969, 9.241], [5.93, 8.617, 6.541], [2.789, 5.467, 6.654], [9.732, 2.666, 7.624], [1.016, 6.193, 1.778], [1.474, 3.343, 2.73], [0.248, 4.941, 7.211], [8.471, 8.971, 9.842], [8.84, 8.277, 8.435], [1.491, 0.776, 3.302], [4.308, 6.886, 8.443], [4.111, 8.588, 10.26], [0.987, 3.798, 9.309], [2.716, 8.067, 1.861], [9.212, 2.762, 4.533], [2.412, 5.439, 8.059], [1.354, 0.562, 1.971], [8.378, 0.618, 1.43], [0.214, 2.682, 8.932], [7.744, 1.04, 0.124], [9.58, 3.821, 5.272], [3.083, 7.774, 0.551], [9.971, 5.083, 4.576], [1.654, 9.88, 4.287], [4.154, 6.177, 4.879], [1.593, 2.157, 3.699], [3.129, 6.219, 8.907], [8.248, 9.055, 5.45], [6.988, 9.187, 9.696], [3.452, 9.119, 2.531], [8.981, 0.121, 0.043], [3.531, 7.419, 5.006], [1.63, 7.394, 2.484]], "H": [[4.991, 9.044, 6.886], [6.228, 7.719, 2.653], [5.248, 2.549, 9.496], [2.96, 5.248, 1.477], [0.794, 5.161, 4.798], [4.428, 3.927, 0.821], [6.621, 0.724, 8.644], [8.975, 2.922, 3.484], [8.414, 5.762, 5.848], [5.835, 0.914, 2.535], [10.093, 0.937, 4.276], [4.21, 5.963, 2.758], [6.644, 1.394, 6.089], [5.423, 4.934, 9.492], [8.992, 1.46, 1.768], [1.3, 10.192, 5.275], [7.878, 2.075, 10.126], [1.243, 9.824, 1.588], [2.291, 4.666, 6.097], [8.646, 2.671, 7.849], [6.526, 6.717, 5.821], [2.288, 1.379, 0.304]], "O": [[3.07, 0.339, 7.297], [7.767, 6.24, 0.62], [1.453, 8.429, 7.281], [6.823, 4.386, 2.342], [6.014, 3.559, 4.926], [9.274, 4.273, 1.728], [1.159, 10.183, 9.112], [4.526, 2.65, 7.06], [6.616, 4.053, 7.415], [7.606, 3.972, 9.955]], "Si": [[8.557, 9.561, 7.156], [0.861, 8.18, 3.969], [7.339, 7.027, 8.254], [8.744, 7.59, 0.866], [8.026, 0.278, 4.326], [3.15, 3.678, 3.563], [6.751, 4.849, 8.845], [1.91, 7.054, 5.962], [0.214, 7.459, 8.144], [7.612, 8.302, 2.636], [3.442, 9.074, 4.314], [7.858, 4.703, 1.124], [0.17, 4.79, 2.761], [2.001, 2.805, 5.332], [4.842, 0.557, 4.644], [1.541, 10.116, 7.551], [8.914, 7.702, 4.452], [3.593, 1.538, 6.268], [9.917, 1.056, 6.69], [0.238, 1.087, 9.868], [5.343, 3.905, 6.4], [5.64, 3.987, 3.377]]}}, "run_times": ["melt and quenches on learned NEPs in LAMMPS, and an anneal on PET-MAD-S 1.6, 6 runs (115 to 117 atoms): 3,484 to 8,275 s each on 4 vCPUs (AMD EPYC, Intel Xeon).", "r²SCAN+rVV10 relaxation in VASP, 4 runs (115 to 117 atoms): 325 to 1,298 s each on 16 vCPUs (AMD EPYC, Intel Xeon).", "r²SCAN response to a field in VASP (115 atoms): 1,921 s on 16 vCPUs (AMD EPYC).", "a step, with no result: 5,799 s on 16 vCPUs (AMD EPYC).", "r²SCAN+rVV10 force constants in VASP (115 atoms): 992 s on 16 vCPUs (AMD EPYC).", "r²SCAN+rVV10 elastic constants in VASP, 4 runs (115 to 117 atoms): 648 to 1,112 s each on 16 vCPUs (AMD EPYC, Intel Xeon).", "HSE06 levels in VASP, 2 runs (115 to 117 atoms): 166 to 167 s each on 16 vCPUs (AMD EPYC, Intel Xeon).", "r²SCAN optical spectrum in VASP, 2 runs (115 to 117 atoms): 472 to 477 s each on 16 vCPUs (AMD EPYC, Intel Xeon).", "r²SCAN response to a field in VASP, with no result: 86 s on 16 vCPUs (AMD EPYC)."]}